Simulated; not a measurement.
{"what": "One Xe atom of 14.3 eV hits bare Pt(111), at 45° from the normal, as an ion from a plasma would", "aimed_at": "point 2 of an evenly scattered sequence, travelling at 36° from the x axis", "series": "Other records change one of the energy, the projectile, the angle, the aim and the surface.", "method": "Born–Oppenheimer dynamics on r²SCAN forces from plane-wave PAW DFT in VASP, at a cutoff of 400 eV, with the PAW files Pt and Xe_GW, the Γ point, Gaussian smearing of 0.2 eV and no dipole correction. Our script moved the atoms by velocity Verlet, with a varying time step. The slab was relaxed in r²SCAN, to forces of 0.02 eV/Å, and starts at rest, with no thermal or zero-point motion. The Xe arrives as a neutral atom with 14.3 eV far from the surface, and stands for an ion that has been neutralised on its way in. The atoms at the slab's back are on weak springs, with friction and a mass of at least 16 daltons, so that they take up the shock as a deep solid would. Atoms over 5.5 Å to the side of the first contact have a weaker friction, which takes up what would have spread sideways, unless the projectile has touched them or they're off their sites. Spin-polarised states are tried as atoms come loose, but only for H and for those with two or more unpaired electrons when free, and not always for fast ones, which can be taken out from 1 Å beyond a bond's length. If a trial's state is lower, and the atom or group that gains the moment is loose, that gets the difference back as motion, having been pulled back by too high a state. Otherwise the difference is lost. Whatever comes clear of the slab is taken out of the cell, and its energy is corrected for the rest of its way by calculating it and the slab apart. The run ends 60 fs after the last atom had 1 eV or was on its way out, or at a limit of time or steps. It goes on for up to 510 fs after the hardest collision while a halogen, or a projectile heavier than He, is driven in and most of the energy is potential, since it may then rebound. If a bond has changed, an atom other than H is over 2 Å from its place, or the slab has gained or lost an atom, it's then relaxed with its back held, which is a sudden quench.", "surface": "The slab was cut from the bulk crystal, with 5 atomic layers. The lowest 2 are held at the bulk's places. For this impact it was repeated sideways, to 2.33 times the area. The cell is Pt₁₄₀, over 187 Å², and 9.0 Å thick. Here only 28 atoms count as its back, and the rest are free.", "known_errors": "This is one trajectory, and no yield or mean. The first collision changes smoothly with the aim and the energy, but what leaves and what damage stays can change wholly with a shift of a few tenths of an Å, as a real surface's vibrations would bring. The surface is undamaged, where one under a plasma is soon disordered. The electrons stay in their ground state, so an ion's neutralisation energy and any heating of the electrons are left out. The usual cells' sizes and frictions were tested with the learned potential NEP89 and a ZBL repulsion, on 780 impacts of Ar at 25 to 75 eV on 13 surfaces, against cells of about 800 to 1,500 atoms, which for the amorphous ones were wider but no deeper. The projectile's fate was the same in 97%, and the energy that it kept differed by a mean 0.4% of the impact's. Where either cell lost an atom off its top, both lost as many in about 70%. The counts of broken bonds differed by 28% of their mean. In r²SCAN this method passed our check against measured scattering and trapping of noble gases on Pt and W, which doesn't test damage or sputtering. For Xe of 4 to 14 eV on Pt(111), the 89 of 96 trajectories that left at the measured angles lost a mean 47% of their energy, against 53% measured at 800 K (Rettner, Barker and Bethune, Phys. Rev. Lett. 67, 2183 (1991), read off a later replot). Their mean error was 11% of the loss, and 34% of its larger changes, of which 94% had the right sign. That met the mark that we had set beforehand. Of He atoms of 8, 15 and 25 eV on W(100), in a narrower cell of 64 atoms with the c(2×2) reconstruction, 0 of 32, 4 of 32, 9 of 32 weren't reflected, which a thin slab and a short run overstate, against 1%, 6%, 20% measured (van Gorkum and Kornelsen, Radiat. Eff. 52, 25 (1980)). That met the mark that we had set beforehand.", "depths": "Depths count down from the host's top, which is the highest atom of its own elements in the slab at rest, outside any loose molecule, and are negative above that. Bonds are judged by distance.", "first_atoms_near_the_line_of_flight_in_r²SCAN": [{"atom": "Pt", "depth_Å": 0.0, "off_the_line_by_Å": 0.7, "bonded_to": "9 Pt", "its_shortest_bond_Å": 2.77, "Bader_charge_e": -0.05}, {"atom": "Pt", "depth_Å": 0.0, "off_the_line_by_Å": 1.57, "bonded_to": "9 Pt", "its_shortest_bond_Å": 2.77, "Bader_charge_e": -0.05}, {"atom": "Pt", "depth_Å": 2.33, "off_the_line_by_Å": 1.2, "bonded_to": "12 Pt", "its_shortest_bond_Å": 2.77, "Bader_charge_e": 0.04}, {"atom": "Pt", "depth_Å": 2.33, "off_the_line_by_Å": 1.87, "bonded_to": "12 Pt", "its_shortest_bond_Å": 2.77, "Bader_charge_e": 0.04}], "outcome_in_r²SCAN": "The Xe is reflected, and keeps 5.42 eV (37.9% of its energy). Nothing else leaves within 320 fs. No bond is left broken or new.", "the_trajectory_in_r²SCAN": {"fs": 320, "steps": 79, "the_projectile's_greatest_depth_Å": -1.55, "its_closest_approaches_Å": {"Pt": 1.96}, "what_came_clear": [{"what": "Xe", "through": "the top", "clear_after_fs": 260, "kinetic_energy_far_away_eV": 5.42, "degrees_from_the_normal": 48, "turned_by_degrees": 92, "cost_of_the_rest_of_its_way_when_taken_out_eV": 0.04}], "greatest_kinetic_energy_of_one_of_the_slab's_atoms_eV": {"Pt": {"in_the_trajectory": 6.05, "from_a_head-on_collision_of_two_free_atoms": 13.75}}, "where_the_energy_is_at_the_end_eV": {"the_motion_of_all_that_left": 5.42, "the_motion_of_all_that_stayed": 2.53, "potential_energy": 3.78, "taken_up_by_friction": 2.57, "lost_by_the_total's_error": 0.0}, "some_steps": {"columns": ["fs", "the projectile's depth, Å", "its kinetic energy, eV", "its nearest atom, Å", "the slab's kinetic energy, eV", "the potential energy, eV"], "rows": [[1.3, -4.26, 14.36, "Pt 4.44", 0.0, -0.07], [16.5, -3.77, 14.39, "Pt 3.89", 0.0, -0.11], [30.6, -3.3, 14.41, "Pt 3.41", 0.0, -0.11], [44.8, -2.84, 14.27, "Pt 3.01", 0.0, 0.02], [59.0, -2.39, 13.71, "Pt 2.71", 0.01, 0.57], [73.8, -1.95, 12.23, "Pt 2.45", 0.07, 1.99], [90.5, -1.59, 5.99, "Pt 1.97", 1.35, 6.99], [94.6, -1.56, 4.35, "Pt 1.96", 2.58, 7.42], [141.6, -2.2, 5.41, "Pt 2.91", 4.21, 4.7], [187.1, -3.08, 5.59, "Pt 3.37", 3.34, 5.28], [209.8, -3.52, 5.55, "Pt 3.74", 3.42, 5.07], [255.5, -4.4, 5.47, "Pt 4.70", 2.35, 5.15], [296.1, null, null, null, 2.2, 4.5]]}}, "the_hardest_collision": {"about": "The step with the greatest force on the projectile, before anything had left. Its potential energy counts from the slab at rest and the projectile far away, and is a single point in each method on r²SCAN's structures. ", "fs": 94.6, "depth_Å": -1.56, "nearest_atom": "Pt", "distance_Å": 1.96, "r²SCAN_force_eV_per_Å": 27.1, "the_projectile's_kinetic_energy_eV": 4.35, "potential_energy_eV": {"r²SCAN": 7.42, "r²SCAN+rVV10": 7.07, "PBEsol": 6.66, "RPBE": 8.44}, "the_methods'_spread": "1.78 eV, which is 12% of the impact's energy"}, "starting_structure": {"about": "36 atoms at and beneath the first contact, relaxed in r²SCAN. All places are in Cartesian Å, with x and y from the aim, and z from the host's top. The line of flight crosses x = y = 0 at z = 2.00.", "cell": [[14.422, 2.776, 0.0], [-9.615, 11.102, 0.0], [0.0, 0.0, 23.0]], "atoms": ["Pt -1.58 -0.09 0.00", "Pt 0.82 -1.48 0.00", "Pt -1.58 2.68 0.00", "Pt -3.99 1.30 0.00", "Pt 0.82 -4.25 0.00", "Pt 3.23 -2.87 0.00", "Pt -3.98 -4.26 0.00", "Pt 3.22 2.68 0.00", "Pt -3.99 4.07 0.00", "Pt -1.58 -2.87 0.00", "Pt 0.82 1.30 0.00", "Pt -3.99 -1.48 0.00", "Pt 3.23 -0.09 0.00", "Pt 0.82 4.07 0.00", "Pt -1.58 -5.64 0.00", "Pt -6.39 -0.09 0.00", "Pt 0.02 -0.09 -2.33", "Pt -2.38 -1.48 -2.33", "Pt 0.02 -2.87 -2.33", "Pt -2.38 1.30 -2.33", "Pt 2.42 -1.48 -2.33", "Pt 0.02 2.69 -2.33", "Pt 2.43 1.30 -2.33", "Pt -2.38 -4.25 -2.33", "Pt -4.78 -0.09 -2.33", "Pt -4.79 -2.87 -2.33", "Pt 2.43 -4.25 -2.33", "Pt -2.38 4.07 -2.33", "Pt 0.02 -5.64 -2.33", "Pt -4.79 2.69 -2.33", "Pt -0.78 -1.48 -4.62", "Pt -0.78 1.30 -4.62", "Pt -3.18 -0.09 -4.62", "Pt 1.62 -0.09 -4.62", "Pt -3.18 -2.86 -4.62", "Pt 1.63 -2.86 -4.62"]}, "run_times": ["r²SCAN relaxation in VASP (140 atoms): 4,048 s on 32 vCPUs (AMD EPYC).", "single points of a free atom or molecule in VASP, in several spin states (r²SCAN) (1 atoms): 139 s on 16 vCPUs (AMD EPYC).", "a leg of a r²SCAN trajectory in VASP, 2 runs (141 atoms): 3,441 to 12,139 s each on 32 vCPUs (AMD EPYC).", "single points in VASP (r²SCAN, r²SCAN+rVV10, PBEsol, RPBE), 2 runs (140 to 141 atoms): 881 to 1,139 s each on 32 vCPUs (AMD EPYC, Intel Xeon).", "single points of a free atom or molecule in VASP, in several spin states (r²SCAN, r²SCAN+rVV10, PBEsol, RPBE) (1 atoms): 111 s on 16 vCPUs (AMD EPYC).", "r²SCAN relaxation in VASP, after an impact (140 atoms): 1,981 s on 32 vCPUs (Intel Xeon).", "r²SCAN single point in VASP, with Bader's charges by critic2 (140 atoms): 1,088 s on 32 vCPUs (Intel Xeon)."]}